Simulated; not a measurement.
{"formula": "Ti3Fe2Co", "space_group": "P4/mmm", "property": "electric field gradients and quadrupole couplings", "method": {"name": "r²SCAN", "program": "dft", "known_error": "In our tests on 74 crystals, none a known magnet or with a U, 83 quadrupole couplings lay typically 10% from the measured ones, but small ones can be far off, and in four salts with nearly degenerate d orbitals Fe's Mössbauer splittings were mostly 1.6 to 3 times too large."}, "notes": ["The gradients are for atoms at rest. Vzz is the tensor's principal value of largest size. A coupling is the size of eQVzz/h, for the isotope's tabulated quadrupole moment Q (Stone, IAEA, INDC(NDS)-0833, 2021). A site's number counts its element's sites in the structure's order.", "The gradients are those of the magnetic state, whose order, uneven filling of the orbitals or slight distortion can give a site a gradient or an asymmetry that the structure's symmetry forbids. Where it makes a site's atoms differ, the largest is given. An NQR line leaves out the hyperfine field of that order, which would split it.", "The remaining notes are on the crystal's structure and ground state.", "r²SCAN puts the magnetic metals Cr, Fe and Co too low in energy beside many of their compounds, so one that has been made can seem unstable, most of all where that element is among its competing phases.", "r²SCAN can give a metal moments that are too large, or that the real one lacks, and can choose the wrong order."], "caution": "Some of these results are doubtful; see the notes after them.", "values": {"sites": {"Ti1": {"Vzz_1e21_V_per_m2": -0.36, "asymmetry": 0.0, "isotope": "49Ti", "quadrupole_coupling_size_MHz": 2.17, "highest_NQR_line_MHz": 0.465}, "Ti2": {"Vzz_1e21_V_per_m2": 0.04}, "Fe": {"Vzz_1e21_V_per_m2": 0.25, "asymmetry": 0.0}, "Co": {"Vzz_1e21_V_per_m2": -0.49, "asymmetry": 0.0, "Vzz_axis": "along c", "isotope": "59Co", "quadrupole_coupling_size_MHz": 4.98, "highest_NQR_line_MHz": 1.07}}}, "structure": {"cell": {"a": 2.968, "c": 8.956}, "sites": [["Ti", "1a", 0, 0, 0], ["Ti", "2g", 0, 0, 0.3301], ["Fe", "2h", 0.5, 0.5, 0.1677], ["Co", "1d", 0.5, 0.5, 0.5]], "relaxed_in": "r²SCAN", "starting_structure": "a calculated one from the Alexandria database"}, "ground_state": {"method": "r²SCAN", "program": "dft", "energy_above_hull_meV_per_atom": 7, "magnetic_order": "ferrimagnetic"}, "notes_on_the_results": {"notes": ["At Co, a coarser mesh of k-points changes the gradient by 5%.", "By Löwdin's projections, Co's d orbitals hold 7.82 electrons, and dxy + dx²−y² − (dxz + dyz)/2 − dz² is 0.00, with z along the axis of Vzz. These counts move charge from anions to cations, so they compare only between sites with like neighbours, and to about 0.03 electron. A positive imbalance makes Vzz more positive, but uneven p orbitals, which aren't counted, often outweigh it.", "At Ti1, Ti2 and Fe, a coarser mesh of k-points may change the gradient by up to a quarter, or by 0.04 × 10²¹ V/m² where it is small.", "At Ti2 the asymmetry comes out as 0.00, and 49Ti's coupling and highest NQR line as 0.22 and 0.047 MHz. Only Vzz is given as a value, and it shows only that the gradient is near zero, since in a metal so small a one may be mostly the k-mesh's noise."]}, "run_times": {"this_property": ["r²SCAN single point with electric field gradients, 2 runs (6 atoms, spin-polarised): 39 s (2,250 k-points) and 62 s (4,800 k-points) on 16 vCPUs (AMD EPYC).", "r²SCAN single point (6 atoms, 1,152 k-points, spin-polarised): 68 s on 4 vCPUs (AMD EPYC).", "Together these used 31 vCPU-minutes."]}}